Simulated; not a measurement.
{"formula": "C6H2Ag2N2O4", "space_group": "P4_3", "property": "spontaneous polarisation and its reversal", "method": {"name": "r²SCAN+rVV10, by the Berry phase along a path from a relaxed non-polar structure, at 0 K", "program": "The DFT code, with our own scripts for that structure, the path, the branch and the barrier", "known_error": "No measurement tests this route's polarisation, but those of 22 ferroelectric phases were typically 28% from the measured ones in our tests."}, "notes": ["The polarisation by this route is the change from the reference, a non-polar structure halfway to the reversed crystal, on the one branch that the Berry phase follows over 8 points of a path from there to the crystal, which are interpolated and not relaxed. It is the charge that this route carries, and one that moves other atoms, or turns whole molecules, can give another size or the opposite sign.", "Protons move on this route. One that turns whole molecules or groups right over isn't tried, and may be far easier, with a polarisation of another size or the opposite sign.", "The reference was relaxed with its symmetry held, and is given with its own axes, origin and order of sites.", "The ideal field comes from the path's steepest slope of the energy against the polarisation, with the whole crystal turning over at once. Real crystals switch at far lower fields, by moving the walls between domains, if they don't break down first.", "References were sought only in the crystal's primitive cell. An antipolar order that needs a larger cell wasn't tried, and could lie far lower, even below the crystal.", "The remaining notes are on the crystal's structure and ground state.", "r²SCAN+rVV10 puts Cu's and Ag's filled d levels too high, so such a compound's gap is typically 0.6 to 1.1 eV too narrow, and can close."], "caution": "Some of these results are doubtful; see the notes after them.", "structure": {"cell": {"a": 7.68, "c": 11.314}, "sites": [["Ag", "4a", 0.056, 0.0783, 0], ["Ag", "4a", 0.3877, 0.4153, 0.069], ["C", "4a", 0.0928, 0.3782, 0.2362], ["C", "4a", 0.0902, 0.6757, 0.7661], ["C", "4a", 0.1159, 0.3032, 0.5146], ["C", "4a", 0.164, 0.3688, 0.8401], ["C", "4a", 0.2124, 0.551, 0.8016], ["C", "4a", 0.2434, 0.4276, 0.5343], ["O", "4a", 0.1254, 0.3571, 0.9488], ["O", "4a", 0.1307, 0.5339, 0.2562], ["O", "4a", 0.1756, 0.2476, 0.7679], ["O", "4a", 0.1911, 0.2651, 0.1902], ["N", "4a", 0.1363, 0.8422, 0.7512], ["N", "4a", 0.3823, 0.5913, 0.8048], ["H", "4a", -0.0201, 0.3387, 0.5086], ["H", "4a", 0.212, 0.5651, 0.5328]], "relaxed_in": "r²SCAN+rVV10", "starting_structure": "a measured one from the Crystallography Open Database"}, "values": {"spontaneous_polarisation_μC_per_cm2": null, "switching_barrier_upper_bound_meV_per_atom": 200, "polar_well_depth_upper_bound_meV_per_atom": 181, "ideal_switching_field_upper_bound_MV_per_cm": 204, "polarisation_by_this_route_μC_per_cm2": 52.3, "its_components_along_the_axes_μC_per_cm2": {"c": 52.3}, "quanta_between_branches_μC_per_cm2": {"c": 27.2}, "shifts_along_the_polarisation_Å": {"Ag1": 0.44, "Ag2": 0.83, "C1": 0.29, "C2": 0.56, "C3": 0.47, "C4": 1.07, "C5": 0.7, "C6": 0.58, "O1": -0.33, "O2": 0.32, "O3": 0.3, "O4": -0.28, "N1": 0.44, "N2": 0.69, "H1": 0.4, "H2": 0.56}, "reference_band_gap_eV": 0.33, "reference_energy_above_the_crystal_meV_per_atom": 181, "reference_structure": {"space_group": "P4_32_12", "cell": {"a": 7.748, "c": 10.879}, "sites": [["Ag", "8b", 0.025, 0.3637, 0.0173], ["C", "8b", 0.0582, 0.8178, 0.2612], ["C", "8b", 0.0958, 0.1095, 0.2326], ["C", "8b", 0.1122, 0.2395, 0.5051], ["O", "4a", 0.108, 0.108, 0], ["O", "4a", 0.4208, 0.4208, 0], ["O", "8b", 0.1536, 0.2541, 0.2369], ["N", "8b", 0.092, 0.6485, 0.2657], ["H", "8b", 0.0214, 0.8011, 0.0049]]}}, "ground_state": {"method": "r²SCAN+rVV10", "program": "dft", "energy_above_hull_meV_per_atom": 264, "magnetic_order": "none"}, "notes_on_the_results": {"notes": ["The polarisation is given as this route's and not as the crystal's, since the route breaks covalent bonds of O, and so doesn't show that a field could reverse the crystal.", "The shifts of the crystal's sites run from the reference to the crystal, and are measured from the mean of the O atoms. The largest shift in any direction is 1.20 Å, of C.", "The path has a hump, 60% of the way from the crystal to the reference. It may be far smaller or absent on a better path, and another route could be easier. Without the hump, the barrier would be the reference's own height.", "The path has a gap at every point that was calculated.", "The search went on to far references, which take a large shear, or a shift of over 1.2 Å for some atom or 0.56 Å as a root mean square, but any that DFT was given couldn't be relaxed, or changed too far as it relaxed.", "Of three far references that were found, DFT was given only the nearest two.", "The remaining notes are on the crystal's structure and ground state.", "Its volume ends 5% smaller than in the measured structure from which it began."]}, "run_times": {"this_property": ["r²SCAN+rVV10 relaxation, 6 runs (64 atoms): from 13 s (36 k-points, 2 steps) to 2.3 min (54 k-points, 9 steps) on 16 vCPUs, summing to 7.4 min.", "r²SCAN+rVV10 single point, 3 runs (64 atoms): from 22 s (128 k-points) to 38 s (64 k-points) on 16 vCPUs, summing to 92 s.", "r²SCAN+rVV10 single point with band energies, 3 runs (64 atoms, 36 k-points): from 15 s (bands at 12 k-points) to 73 s (bands at 64 k-points) on 16 vCPUs, summing to 1.9 min.", "r²SCAN+rVV10 single point with Berry-phase polarisation, 8 runs (64 atoms, 48 k-points): 11 to 38 s each on 16 vCPUs, summing to 2.6 min.", "The learned potential PET-OMat, screening of polarisation-switching paths (64 atoms, 3 paths): 1.8 min on 4 vCPUs (Intel Xeon).", "r²SCAN+rVV10 relaxation, unconverged (64 atoms, 18 k-points, 30 steps): 3.0 min on 16 vCPUs (Intel Xeon).", "Together these used 4.5 vCPU-hours."]}}